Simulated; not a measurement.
{"formula": "La4CuAu2Sb8", "space_group": "I-42m", "property": "optical response and colour of a metal", "method": {"name": "r²SCAN+rVV10", "program": "dft", "known_error": "In our tests on 21 metals, its reflectance near 633 nm missed the measured one by 4 percentage points in the median, but by 19 to 28 in copper, TiN and AuAl₂, and in an earlier test by 38 in VN."}, "notes": ["The spectrum is that of independent particles, without local fields or spin–orbit coupling. The free electrons' damping isn't calculated, but taken as 0.1 eV. The transitions between bands are smeared by 0.1 eV, and their lifetimes, which would smooth peaks and dips, are left out.", "A reflectance is a flat surface's at normal incidence, and the colour is that of its mirror reflection in daylight. They and ε are means over polarisations. The film is free-standing and has that mean ε, and the sunlight is AM1.5G. The sphere is far smaller than the wavelength, and a value for a range is a mean over photon energy. The dip is the lowest clear local minimum from 390 to 750 nm, and its place is only rough.", "r²SCAN+rVV10 misplaces the f levels of La, so the transitions from or to them are unreliable.", "The lowest plasmon is taken as the first energy at which ε₁ rises through zero with an ε₂ under 2, or under 5 if that zero is sharp. The strongest peak of energy loss can lie far higher. Over 8 eV ε₁ often grazes zero, so the plasmon can be many eV wide, and another zero could have counted. Its energy hasn't been tested against measurement."], "values": {"unscreened_plasma_energy_of_free_electrons_eV": 4.44, "least_unscreened_plasma_energy_over_polarisations_eV": 2.18, "polarisation_of_plasmon_and_onset": "across c", "lowest_plasmon_eV": 13.85, "interband_onset_eV": null, "reflectance_percent": {"450 nm": 48, "550 nm": 47, "633 nm": 43, "650 nm": 42}, "permittivity_at_633_nm": {"ε1": 6.7, "ε2": 13}, "dip_in_reflectance": {"wavelength_nm": 700, "reflectance_percent": 41}, "interband_ε2": {"0.5 eV": 24, "0.75 eV": 27, "1 eV": 16, "1.25 eV": 10, "1.5 eV": 10, "2 eV": 13, "3 eV": 15, "5 eV": 7.7}, "colour_CIELAB": {"L*": 74, "a*": -3, "b*": -2, "C*": 3}, "sunlight_absorbed_by_an_opaque_piece_percent": 47, "daylight_through_a_10_nm_film_percent": 28, "width_of_hyperbolic_range_eV": 0.0, "absorption_of_a_small_sphere_in_water_um2_per_um3": {"400 to 700 nm": 14, "700 to 1350 nm": 8.1}, "mean_interband_ε2_from_800_to_2500_nm": 17}, "structure": {"cell": {"a": 6.318, "c": 20.369}, "sites": [["La", "8i", 0.2506, 0.2506, 0.1232], ["Cu", "2a", 0, 0, 0], ["Au", "4c", 0, 0.5, 0], ["Sb", "4d", 0, 0.5, 0.25], ["Sb", "4e", 0, 0, 0.2498], ["Sb", "8i", 0.2483, 0.2483, 0.923]], "relaxed_in": "r²SCAN+rVV10", "starting_structure": "a calculated one, made by putting other elements into a structure from the Materials Project or the Crystallography Open Database and relaxing it with the learned potential PET-OMat"}, "ground_state": {"method": "r²SCAN+rVV10", "program": "dft", "energy_above_hull_meV_per_atom": 21, "magnetic_order": "none"}, "notes_on_the_results": {"notes": ["The free electrons' plasma energy is 4.44 eV (5.2 across c and 2.2 along c). The plasmon is given for light polarised across c, where the crystal conducts best. That polarisation's ε₁ first rises through zero at 1.67 eV, but with an ε₂ of 11 that is too damped to count as a plasmon. The lowest zero that is sharp, or has little loss, is the plasmon at 13.85 eV.", "Up to 8 eV, the mean ε₂ of the transitions between bands has a local peak of 17 at 2.4 eV. For light polarised across c, the ε₂ of the transitions between bands is already over 1 at 0.3 eV, the lowest energy that is looked at, so no onset is given. A clear window, in which it stays under 1 just above the plasmon, is looked for only where the plasmon lies under 5 eV.", "Between 0.5 and 5 eV, a small sphere of it in water absorbs with its most prominent peak at 1.56 eV, where its cross-section for each volume is 12 μm² per μm³ and ε is −2.4 + 11i for the polarisation that absorbs most. By 5 eV that cross-section has risen further, to 67. The sphere's plasmon needs ε₁ near −3.5 and a small ε₂.", "From 0.47 eV to 1.67 eV, ε₁ is negative for one polarisation and positive for another, and that is the widest of several such stretches. But to count as hyperbolic it has to be larger in size than ε₂ in both, and no such range is 0.05 eV wide. Within that stretch it comes nearest at 1.36 eV, where ε is −8.2 + 10i across c and 8.5 + 11i along c."]}, "run_times": {"this_property": ["r²SCAN+rVV10 single point with independent-particle optics (15 atoms, 147 k-points, 271 bands, k·p interpolation between the k-points): 4.2 min on 4 vCPUs (AMD EPYC)."]}}